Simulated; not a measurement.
{"formula": "Ba3Au4Sb2", "space_group": "C2/m", "property": "optical response and colour of a metal", "method": {"name": "r²SCAN+rVV10", "program": "dft", "known_error": "In our tests on 21 metals, its reflectance near 633 nm missed the measured one by 4 percentage points in the median, but by 19 to 28 in copper, TiN and AuAl₂, and in an earlier test by 38 in VN."}, "notes": ["The spectrum is that of independent particles, without local fields or spin–orbit coupling. The free electrons' damping isn't calculated, but taken as 0.1 eV. The transitions between bands are smeared by 0.1 eV, and their lifetimes, which would smooth peaks and dips, are left out.", "A reflectance is a flat surface's at normal incidence, and the colour is that of its mirror reflection in daylight. They and ε are means over polarisations. The film is free-standing and has that mean ε, and the sunlight is AM1.5G. The sphere is far smaller than the wavelength, and a value for a range is a mean over photon energy.", "r²SCAN+rVV10 puts the filled d bands of Au too high, so any transitions from them begin too low, in a true metal by some tenths of an eV.", "The lowest plasmon is taken as the first energy at which ε₁ rises through zero with an ε₂ under 2, or under 5 if that zero is sharp. The strongest peak of energy loss can lie far higher. Over 8 eV ε₁ often grazes zero, so the plasmon can be many eV wide, and another zero could have counted. Its energy hasn't been tested against measurement."], "structure": {"cell": {"a": 12.272, "b": 4.754, "c": 9.494, "beta": 104.89}, "sites": [["Ba", "2a", 0, 0, 0], ["Ba", "4i", 0.3354, 0, 0.3303], ["Au", "4i", 0.0554, 0, 0.3899], ["Au", "4i", 0.2777, 0, 0.9434], ["Sb", "4i", 0.3894, 0, 0.7187]], "relaxed_in": "r²SCAN+rVV10", "starting_structure": "a calculated one from the Alexandria database"}, "values": {"unscreened_plasma_energy_of_free_electrons_eV": 3.02, "least_unscreened_plasma_energy_over_polarisations_eV": 0.67, "polarisation_of_plasmon_and_onset": "in the direction in which the crystal conducts best", "lowest_plasmon_eV": 10.54, "interband_onset_eV": null, "reflectance_percent": {"450 nm": 42, "550 nm": 49, "633 nm": 43, "650 nm": 43}, "permittivity_at_633_nm": {"ε1": 7.7, "ε2": 13}, "interband_ε2": {"0.5 eV": 14, "0.75 eV": 9.4, "1 eV": 8.4, "1.25 eV": 7.5, "1.5 eV": 10, "2 eV": 14, "3 eV": 6.5, "5 eV": 7.4}, "colour_CIELAB": {"L*": 75, "a*": -6, "b*": 6, "C*": 9}, "sunlight_absorbed_by_an_opaque_piece_percent": 56, "daylight_through_a_10_nm_film_percent": 28, "width_of_hyperbolic_range_eV": 0.35, "absorption_of_a_small_sphere_in_water_um2_per_um3": {"400 to 700 nm": 20, "700 to 1350 nm": 5.6}, "mean_interband_ε2_from_800_to_2500_nm": 9.1}, "ground_state": {"method": "r²SCAN+rVV10", "program": "dft", "energy_above_hull_meV_per_atom": 45, "magnetic_order": "none"}, "notes_on_the_results": {"notes": ["The free electrons' plasma energy is 3.02 eV (3.7 at 27° from c, 3.6 along b and 0.7 at 42° from a). The plasmon is given for light polarised in the direction in which the crystal conducts best. That polarisation's ε₁ first rises through zero at 1.33 eV, but with an ε₂ of 11 that is too damped to count as a plasmon. The lowest zero that is sharp, or has little loss, is the plasmon at 10.54 eV.", "Up to 8 eV, the mean ε₂ of the transitions between bands has local peaks of 17 at 2.2 eV and 8.3 at 4.7 eV. For light polarised in the direction in which the crystal conducts best, the ε₂ of the transitions between bands is already over 1 at 0.3 eV, the lowest energy that is looked at, so no onset is given. A clear window, in which it stays under 1 just above the plasmon, is looked for only where the plasmon lies under 5 eV.", "At 633 nm, by axis, ε is 4.2 + 19i along b, 4.3 + 12i at 29° from c and 15 + 8.6i at 44° from a. Depending on the polarisation, the reflectance runs from 38 to 50%, a contrast of 12 points.", "Between 0.5 and 5 eV, a small sphere of it in water absorbs with its most prominent peak at 3.00 eV, where its cross-section for each volume is 36 μm² per μm³ and ε is 0.16 + 6.2i for the polarisation that absorbs most. By 5 eV that cross-section has risen further, to 59. The sphere's plasmon needs ε₁ near −3.5 and a small ε₂.", "From 0.3 eV, the lowest energy that is looked at, to 0.65 eV the crystal is hyperbolic: ε₁ is negative for one polarisation and positive for another, and in both larger in size than ε₂. The loss matters least at 0.38 eV, where ε is −67 + 31i along b and 8.7 + 1.4i at 41° from a. Its upper end is set by the negative ε₁, and just beyond it ε is −11 + 11i along b."]}, "run_times": {"this_property": ["r²SCAN+rVV10 single point with independent-particle optics (9 atoms, 240 k-points, 157 bands, k·p interpolation between the k-points): 54 s on 16 vCPUs (AMD EPYC)."]}}